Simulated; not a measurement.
{"formula": "Zr2Au4Al3", "space_group": "Cmce", "property": "orbital make-up of the electronic states", "method": {"name": "r²SCAN, with Löwdin's projections of the states", "program": "our DFT code", "known_error": "In our tests on 61 crystals, our DFT code and VASP agreed within 0.05 eV on a centre and 1 point on a share nine times in ten, but another choice of orbitals often changes a share by 10 to 60% of itself, and typically moves a centre by 0.1 eV, or by 0.3 for an early metal's d and 0.7 for a metal's p."}, "notes": ["Our DFT code projects the states on free atoms' orbitals, made orthogonal by Löwdin's method, and our own script averages over energy, so counts and shares are approximate.", "A shell's centre is the mean energy of the middle 80% of its filled states, over all its element's atoms, and its marks are the means around their 10% and 90% points. Its count includes its share of the bonds, so a formally empty shell has one too.", "Energies are from the Fermi level, and states are counted down to −12 eV, or −17 for Zr 4d and Al 3p. A shell may have gaps between its marks, so its centre is a mean and needn't be a level. Weight in a distant band can pull a mark far out, and the centre too.", "Densities of states are of both spins, and are converged to about 5%, except beside narrow peaks and in dips. Those at the Fermi level are averaged over about 0.1 eV, so beside a steep edge they take in its tail.", "The rest of the states lies in shells that aren't named, such as most elements' outer s, or in no orbital, as between the atoms. Most metals' empty p shells aren't projected on, so their neighbours' counts and shares take in part of that weight.", "These states are calculated without spin–orbit coupling, which would split Au 5d."], "caution": "The crystal's structure or ground state is in some doubt; see the notes after the results.", "values": {"filled_shells": {"Zr 4d": {"electrons_per_atom": 3.1, "centre_eV": -2.06, "lower_mark_eV": -6.3, "upper_mark_eV": -0.2}, "Au 5d": {"electrons_per_atom": 9.5, "centre_eV": -5.69, "lower_mark_eV": -7.0, "upper_mark_eV": -4.1}, "Al 3p": {"electrons_per_atom": 2.5, "centre_eV": -3.88, "lower_mark_eV": -7.8, "upper_mark_eV": -0.7}}, "states_at_the_fermi_level_per_eV_per_atom": 0.51, "mean_states_per_eV_per_atom_in_ranges_from_the_fermi_level": {"−1.5 to 0 eV": 0.53, "−0.3 to 0 eV": 0.52, "0 to 0.3 eV": 0.56, "0 to 1.5 eV": 0.45}, "shares_at_the_fermi_level_percent": {"Zr 4d": 58, "Al 3p": 18, "Au 5d": 10, "the rest": 13}, "states_at_the_fermi_level_per_eV_per_atom_of_its_element": {"Zr 4d": 1.34, "Au 5d": 0.12, "Al 3p": 0.28}}, "structure": {"cell": {"a": 5.695, "b": 15.099, "c": 7.465}, "sites": [["Zr", "8f", 0, 0.1006, 0.3951], ["Au", "8e", 0.25, 0.4371, 0.25], ["Au", "8f", 0, 0.1758, 0.0217], ["Al", "4a", 0, 0, 0], ["Al", "8e", 0.25, 0.263, 0.25]], "relaxed_in": "r²SCAN", "starting_structure": "a calculated one from the Alexandria database"}, "ground_state": {"method": "r²SCAN", "program": "our DFT code", "energy_above_hull_meV_per_atom": 38, "magnetic_order": "ferromagnetic", "kind_of_order_is_decided_in_this_method": false}, "notes_on_the_results": {"notes": ["Within 1.5 eV of the Fermi level the density of states, per eV and atom and averaged over about 0.1 eV, is highest (0.64) at +0.35 eV. Within 1.5 eV of the Fermi level it is lowest (0.32) at +1.15 eV.", "The remaining notes are on the crystal's structure and ground state.", "The magnetic order is undecided, since the lowest states are too close to rank with confidence. DFT often gives a metal weak moments that the real one lacks, so this one's may not be real."]}, "run_times": {"this_property": ["Our DFT code, r²SCAN single point with density of states (18 atoms, 245 k-points, 1,521-point k-mesh for the density of states, spin-polarised): 5.1 min on 16 vCPUs (Intel Xeon)."]}}